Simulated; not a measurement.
{"formula": "C5H9ErN2O8", "space_group": "C222_1", "property": "infrared spectrum", "method": {"name": "r²SCAN+rVV10, from the harmonic vibrations at Γ and the Born charges, with the response to a field in r²SCAN", "program": "our DFT code", "known_error": "In our tests of r²SCAN on 200 measured infrared and Raman lines of 41 crystals, half of the frequencies were within 1.6% and nine in ten within 7%, soft ones worst, but no intensity was compared with a measurement; none of those tests used our PAW files with 4f in the core."}, "notes": ["By symmetry, the optical modes are 34A, seen in Raman spectra alone; and 40B1 + 35B2 + 38B3, seen in both Raman and infrared spectra.", "Only a few kinds of bond are examined in naming a mode's motion, so it may also stretch others.", "The lines are at their harmonic, transverse frequencies. Stability away from Γ wasn't calculated. Intensities are areas, averaged over directions and for a mole of the formula as it's written. A relative one has the largest as 100, and is null where symmetry forbids the line. Brackets give the direction of the field that is absorbed. Only the main shares of the kinetic energy are given.", "Harmonic stretches of bonds to H lie several per cent above the real ones.", "The remaining notes are on the crystal's structure and ground state.", "Er is calculated as trivalent, with its 4f electrons held in the core, so their moment and levels are left out. Its PAW file is pslibrary's, regenerated with an added f projector that was set by agreement with VASP.", "The gap in r²SCAN+rVV10 is usually too narrow, but the 4f levels that are left out, above all Pr's and Tb's, can really lie inside a wide gap, and make the real one narrower still."], "caution": "Some of these results are doubtful; see the notes after them.", "structure": {"cell": {"a": 6.579, "b": 18.25, "c": 8.317}, "sites": [["N", "8c", 0.1413, 0.0603, 0.1664], ["H", "4a", 0.7463, 0, 0], ["H", "4b", 0, 0.1532, 0.25], ["H", "4b", 0, 0.8117, 0.25], ["H", "8c", 0.16, 0.0048, 0.1725], ["H", "8c", 0.2034, 0.2092, 0.4449], ["H", "8c", 0.2388, 0.0913, 0.0997], ["Er", "4b", 0, 0.3567, 0.25], ["C", "4a", 0.5785, 0, 0], ["C", "4b", 0, 0.0935, 0.25], ["C", "4b", 0, 0.872, 0.25], ["C", "8c", 0.2322, 0.2558, 0.5265], ["O", "8c", 0.0128, 0.4492, 0.429], ["O", "8c", 0.1664, 0.0959, 0.727], ["O", "8c", 0.1735, 0.318, 0.4821], ["O", "8c", 0.1777, 0.2566, 0.1567]], "relaxed_in": "r²SCAN+rVV10", "starting_structure": "a measured one from the Crystallography Open Database"}, "values": {"infrared_active_lines": 113, "strongest_line_cm-1": 3459, "its_intensity_km_per_mol": 1640, "total_intensity_km_per_mol": 14428, "highest_polar_longitudinal_frequency_cm-1": 3478, "lines": [{"frequency_cm-1": 43, "symmetry": "B3 (∥ a)", "relative_intensity": 0, "raman_active": true, "kinetic_energy": "O 55%, N 21%"}, {"frequency_cm-1": 48, "symmetry": "B1 (∥ c)", "relative_intensity": 0, "raman_active": true, "kinetic_energy": "O 35%, Er 27%, N 17%"}, {"frequency_cm-1": 54, "symmetry": "B1 (∥ c)", "relative_intensity": 0, "raman_active": true, "kinetic_energy": "N 38%, O 18%, H 16%"}, {"frequency_cm-1": 71, "symmetry": "A", "relative_intensity": null, "raman_active": true, "kinetic_energy": "O 47%, C 32%", "motion": "shifts HCO₂ groups"}, {"frequency_cm-1": 78, "symmetry": "B3 (∥ a)", "relative_intensity": 2, "raman_active": true, "kinetic_energy": "C 41%, H 32%, N 21%", "motion": "turns HCO₂ groups"}, {"frequency_cm-1": 79, "symmetry": "B1 (∥ c)", "relative_intensity": 0, "raman_active": true, "kinetic_energy": "N 35%, O 33%, C 22%"}, {"frequency_cm-1": 82, "symmetry": "B1 (∥ c)", "relative_intensity": 0, "raman_active": true, "kinetic_energy": "O 53%, C 21%", "motion": "shifts HCO₂ groups"}, {"frequency_cm-1": 82, "symmetry": "A", "relative_intensity": null, "raman_active": true, "kinetic_energy": "O 48%, C 33%", "motion": "shifts HCO₂ groups"}, {"frequency_cm-1": 86, "symmetry": "B3 (∥ a)", "relative_intensity": 0, "raman_active": true, "kinetic_energy": "N 41%, C 21%, O 17%"}, {"frequency_cm-1": 94, "symmetry": "B3 (∥ a)", "relative_intensity": 0, "raman_active": true, "kinetic_energy": "O 47%, Er 27%, C 17%"}, {"frequency_cm-1": 97, "symmetry": "B2 (∥ b)", "relative_intensity": 0, "raman_active": true, "kinetic_energy": "O 44%, N 33%"}, {"frequency_cm-1": 98, "symmetry": "A", "relative_intensity": null, "raman_active": true, "kinetic_energy": "O 47%, H 23%, C 16%", "motion": "turns HCO₂ groups"}, {"frequency_cm-1": 102, "symmetry": "B1 (∥ c)", "relative_intensity": 0, "raman_active": true, "kinetic_energy": "O 47%, N 19%, C 18%"}, {"frequency_cm-1": 105, "symmetry": "B2 (∥ b)", "relative_intensity": 0, "raman_active": true, "kinetic_energy": "O 84%", "motion": "turns HCO₂ groups"}, {"frequency_cm-1": 106, "symmetry": "B3 (∥ a)", "relative_intensity": 0, "raman_active": true, "kinetic_energy": "N 39%, O 26%, C 16%"}, {"frequency_cm-1": 115, "symmetry": "B2 (∥ b)", "relative_intensity": 0, "raman_active": true, "kinetic_energy": "N 43%, O 30%"}, {"frequency_cm-1": 118, "symmetry": "A", "relative_intensity": null, "raman_active": true, "kinetic_energy": "O 42%, N 34%, C 15%"}, {"frequency_cm-1": 121, "symmetry": "B1 (∥ c)", "relative_intensity": 0, "raman_active": true, "kinetic_energy": "C 40%, H 27%, Er 16%"}, {"frequency_cm-1": 123, "symmetry": "B3 (∥ a)", "relative_intensity": 0, "raman_active": true, "kinetic_energy": "N 32%, O 28%, C 21%"}, {"frequency_cm-1": 129, "symmetry": "B1 (∥ c)", "relative_intensity": 0, "raman_active": true, "kinetic_energy": "N 56%, C 15%", "motion": "shifts HC(NH₂)₂ groups"}, {"frequency_cm-1": 130, "symmetry": "B2 (∥ b)", "relative_intensity": 0, "raman_active": true, "kinetic_energy": "N 27%, Er 23%, C 22%"}, {"frequency_cm-1": 136, "symmetry": "B3 (∥ a)", "relative_intensity": 0, "raman_active": true, "kinetic_energy": "O 64%, C 18%", "motion": "shifts HCO₂ groups"}, {"frequency_cm-1": 145, "symmetry": "A", "relative_intensity": null, "raman_active": true, "kinetic_energy": "N 59%, O 22%", "motion": "turns HC(NH₂)₂ groups"}, {"frequency_cm-1": 152, "symmetry": "A", "relative_intensity": null, "raman_active": true, "kinetic_energy": "Er 50%, O 37%"}, {"frequency_cm-1": 159, "symmetry": "B2 (∥ b)", "relative_intensity": 0, "raman_active": true, "kinetic_energy": "C 39%, H 26%, O 25%", "motion": "turns HCO₂ groups"}, {"frequency_cm-1": 159, "symmetry": "B3 (∥ a)", "relative_intensity": 6, "raman_active": true, "kinetic_energy": "O 46%, Er 33%"}, {"frequency_cm-1": 159, "symmetry": "B1 (∥ c)", "relative_intensity": 7, "raman_active": true, "kinetic_energy": "O 54%, Er 18%"}, {"frequency_cm-1": 163, "symmetry": "B2 (∥ b)", "relative_intensity": 0, "raman_active": true, "kinetic_energy": "O 69%"}, {"frequency_cm-1": 166, "symmetry": "A", "relative_intensity": null, "raman_active": true, "kinetic_energy": "O 44%, N 27%, C 20%"}, {"frequency_cm-1": 166, "symmetry": "B3 (∥ a)", "relative_intensity": 4, "raman_active": true, "kinetic_energy": "O 54%, Er 22%"}, {"frequency_cm-1": 173, "symmetry": "B2 (∥ b)", "relative_intensity": 14, "raman_active": true, "kinetic_energy": "O 53%, C 19%, N 17%"}, {"frequency_cm-1": 175, "symmetry": "B1 (∥ c)", "relative_intensity": 0, "raman_active": true, "kinetic_energy": "O 75%", "motion": "turns HCO₂ groups"}, {"frequency_cm-1": 178, "symmetry": "B1 (∥ c)", "relative_intensity": 2, "raman_active": true, "kinetic_energy": "O 68%, C 16%"}, {"frequency_cm-1": 187, "symmetry": "B3 (∥ a)", "relative_intensity": 5, "raman_active": true, "kinetic_energy": "O 45%, C 27%", "motion": "shifts HCO₂ groups"}, {"frequency_cm-1": 187, "symmetry": "A", "relative_intensity": null, "raman_active": true, "kinetic_energy": "O 75%"}, {"frequency_cm-1": 189, "symmetry": "B2 (∥ b)", "relative_intensity": 2, "raman_active": true, "kinetic_energy": "O 43%, C 37%, H 16%"}, {"frequency_cm-1": 198, "symmetry": "B1 (∥ c)", "relative_intensity": 2, "raman_active": true, "kinetic_energy": "C 32%, O 28%, H 26%", "motion": "turns HCO₂ groups"}, {"frequency_cm-1": 203, "symmetry": "B1 (∥ c)", "relative_intensity": 0, "raman_active": true, "kinetic_energy": "O 60%, C 18%, H 18%", "motion": "turns HCO₂ groups"}, {"frequency_cm-1": 204, "symmetry": "B3 (∥ a)", "relative_intensity": 0, "raman_active": true, "kinetic_energy": "O 62%, C 16%", "motion": "turns HCO₂ groups"}, {"frequency_cm-1": 212, "symmetry": "A", "relative_intensity": null, "raman_active": true, "kinetic_energy": "O 71%, C 17%", "motion": "shifts HCO₂ groups"}, {"frequency_cm-1": 213, "symmetry": "B1 (∥ c)", "relative_intensity": 7, "raman_active": true, "kinetic_energy": "O 32%, C 32%, H 24%", "motion": "turns HCO₂ groups"}, {"frequency_cm-1": 216, "symmetry": "B2 (∥ b)", "relative_intensity": 2, "raman_active": true, "kinetic_energy": "O 75%", "motion": "turns HCO₂ groups"}, {"frequency_cm-1": 220, "symmetry": "A", "relative_intensity": null, "raman_active": true, "kinetic_energy": "O 88%"}, {"frequency_cm-1": 232, "symmetry": "B3 (∥ a)", "relative_intensity": 0, "raman_active": true, "kinetic_energy": "O 51%, C 19%, H 16%", "motion": "turns HCO₂ groups"}, {"frequency_cm-1": 238, "symmetry": "B2 (∥ b)", "relative_intensity": 1, "raman_active": true, "kinetic_energy": "O 68%, C 15%", "motion": "turns HCO₂ groups"}, {"frequency_cm-1": 239, "symmetry": "B1 (∥ c)", "relative_intensity": 0, "raman_active": true, "kinetic_energy": "O 62%, C 23%", "motion": "shifts HCO₂ groups"}, {"frequency_cm-1": 240, "symmetry": "A", "relative_intensity": null, "raman_active": true, "kinetic_energy": "O 76%", "motion": "turns HCO₂ groups"}, {"frequency_cm-1": 241, "symmetry": "B3 (∥ a)", "relative_intensity": 0, "raman_active": true, "kinetic_energy": "O 83%", "motion": "stretches Er–O"}, {"frequency_cm-1": 243, "symmetry": "B2 (∥ b)", "relative_intensity": 0, "raman_active": true, "kinetic_energy": "O 74%", "motion": "shifts HCO₂ groups"}, {"frequency_cm-1": 260, "symmetry": "B3 (∥ a)", "relative_intensity": 0, "raman_active": true, "kinetic_energy": "O 87%", "motion": "turns HCO₂ groups"}, {"frequency_cm-1": 260, "symmetry": "A", "relative_intensity": null, "raman_active": true, "kinetic_energy": "O 87%", "motion": "turns HCO₂ groups"}, {"frequency_cm-1": 261, "symmetry": "B2 (∥ b)", "relative_intensity": 0, "raman_active": true, "kinetic_energy": "O 79%", "motion": "turns HCO₂ groups"}, {"frequency_cm-1": 272, "symmetry": "B1 (∥ c)", "relative_intensity": 0, "raman_active": true, "kinetic_energy": "O 95%", "motion": "turns HCO₂ groups"}, {"frequency_cm-1": 277, "symmetry": "B3 (∥ a)", "relative_intensity": 3, "raman_active": true, "kinetic_energy": "O 63%, C 24%", "motion": "shifts HCO₂ groups"}, {"frequency_cm-1": 278, "symmetry": "B1 (∥ c)", "relative_intensity": 0, "raman_active": true, "kinetic_energy": "O 68%, C 19%"}, {"frequency_cm-1": 280, "symmetry": "A", "relative_intensity": null, "raman_active": true, "kinetic_energy": "O 79%, C 17%", "motion": "shifts HCO₂ groups"}, {"frequency_cm-1": 286, "symmetry": "B3 (∥ a)", "relative_intensity": 7, "raman_active": true, "kinetic_energy": "O 89%", "motion": "turns HCO₂ groups"}, {"frequency_cm-1": 289, "symmetry": "B1 (∥ c)", "relative_intensity": 3, "raman_active": true, "kinetic_energy": "O 82%", "motion": "stretches Er–O"}, {"frequency_cm-1": 298, "symmetry": "B2 (∥ b)", "relative_intensity": 10, "raman_active": true, "kinetic_energy": "O 74%", "motion": "shifts HCO₂ groups"}, {"frequency_cm-1": 304, "symmetry": "B1 (∥ c)", "relative_intensity": 5, "raman_active": true, "kinetic_energy": "O 71%, C 20%", "motion": "shifts HCO₂ groups"}, {"frequency_cm-1": 313, "symmetry": "B3 (∥ a)", "relative_intensity": 0, "raman_active": true, "kinetic_energy": "H 43%, C 40%, N 16%", "motion": "turns HC(NH₂)₂ groups"}, {"frequency_cm-1": 316, "symmetry": "B1 (∥ c)", "relative_intensity": 0, "raman_active": true, "kinetic_energy": "H 41%, C 38%", "motion": "turns HC(NH₂)₂ groups"}, {"frequency_cm-1": 348, "symmetry": "B2 (∥ b)", "relative_intensity": 0, "raman_active": true, "kinetic_energy": "O 79%, C 19%", "motion": "shifts HCO₂ groups"}, {"frequency_cm-1": 521, "symmetry": "A", "relative_intensity": null, "raman_active": true, "kinetic_energy": "H 44%, N 32%, C 24%", "motion": "bends HC(NH₂)₂ groups"}, {"frequency_cm-1": 523, "symmetry": "B2 (∥ b)", "relative_intensity": 5, "raman_active": true, "kinetic_energy": "H 44%, N 32%, C 23%", "motion": "bends HC(NH₂)₂ groups"}, {"frequency_cm-1": 730, "symmetry": "B1 (∥ c)", "relative_intensity": 23, "raman_active": true, "kinetic_energy": "H 80%, N 16%", "motion": "bends HC(NH₂)₂ groups"}, {"frequency_cm-1": 741, "symmetry": "B2 (∥ b)", "relative_intensity": 0, "raman_active": true, "kinetic_energy": "H 86%", "motion": "bends HC(NH₂)₂ groups"}, {"frequency_cm-1": 772, "symmetry": "A", "relative_intensity": null, "raman_active": true, "kinetic_energy": "H 73%", "motion": "bends HC(NH₂)₂ groups"}, {"frequency_cm-1": 789, "symmetry": "B3 (∥ a)", "relative_intensity": 16, "raman_active": true, "kinetic_energy": "H 70%", "motion": "bends HC(NH₂)₂ groups"}, {"frequency_cm-1": 793, "symmetry": "B2 (∥ b)", "relative_intensity": 2, "raman_active": true, "kinetic_energy": "O 56%, H 27%, C 17%", "motion": "bends HCO₂ groups"}, {"frequency_cm-1": 796, "symmetry": "A", "relative_intensity": null, "raman_active": true, "kinetic_energy": "O 53%, H 30%, C 17%", "motion": "bends HCO₂ groups"}, {"frequency_cm-1": 800, "symmetry": "B3 (∥ a)", "relative_intensity": 0, "raman_active": true, "kinetic_energy": "O 72%, C 25%", "motion": "bends HCO₂ groups"}, {"frequency_cm-1": 802, "symmetry": "B1 (∥ c)", "relative_intensity": 3, "raman_active": true, "kinetic_energy": "O 73%, C 24%", "motion": "bends HCO₂ groups"}, {"frequency_cm-1": 803, "symmetry": "A", "relative_intensity": null, "raman_active": true, "kinetic_energy": "O 67%, C 24%", "motion": "bends HCO₂ groups"}, {"frequency_cm-1": 810, "symmetry": "B3 (∥ a)", "relative_intensity": 0, "raman_active": true, "kinetic_energy": "O 58%, C 23%, H 17%", "motion": "bends HCO₂ groups"}, {"frequency_cm-1": 811, "symmetry": "A", "relative_intensity": null, "raman_active": true, "kinetic_energy": "O 64%, C 25%", "motion": "bends HCO₂ groups"}, {"frequency_cm-1": 812, "symmetry": "B2 (∥ b)", "relative_intensity": 7, "raman_active": true, "kinetic_energy": "O 71%, C 23%", "motion": "bends HCO₂ groups"}, {"frequency_cm-1": 828, "symmetry": "B2 (∥ b)", "relative_intensity": 0, "raman_active": true, "kinetic_energy": "H 74%, O 19%", "motion": "bends HC(NH₂)₂ groups"}, {"frequency_cm-1": 839, "symmetry": "A", "relative_intensity": null, "raman_active": true, "kinetic_energy": "H 73%, O 18%", "motion": "bends HC(NH₂)₂ groups"}, {"frequency_cm-1": 868, "symmetry": "B3 (∥ a)", "relative_intensity": 0, "raman_active": true, "kinetic_energy": "H 77%, C 19%", "motion": "bends HC(NH₂)₂ groups"}, {"frequency_cm-1": 873, "symmetry": "B1 (∥ c)", "relative_intensity": 0, "raman_active": true, "kinetic_energy": "H 79%, C 18%", "motion": "bends HC(NH₂)₂ groups"}, {"frequency_cm-1": 1057, "symmetry": "B3 (∥ a)", "relative_intensity": 0, "raman_active": true, "kinetic_energy": "H 78%", "motion": "bends HC(NH₂)₂ groups"}, {"frequency_cm-1": 1060, "symmetry": "B1 (∥ c)", "relative_intensity": 0, "raman_active": true, "kinetic_energy": "H 61%, C 31%", "motion": "bends HCO₂ groups"}, {"frequency_cm-1": 1060, "symmetry": "A", "relative_intensity": null, "raman_active": true, "kinetic_energy": "H 55%, C 39%", "motion": "bends HCO₂ groups"}, {"frequency_cm-1": 1062, "symmetry": "B3 (∥ a)", "relative_intensity": 0, "raman_active": true, "kinetic_energy": "H 64%, C 27%", "motion": "bends HCO₂ groups"}, {"frequency_cm-1": 1063, "symmetry": "B2 (∥ b)", "relative_intensity": 0, "raman_active": true, "kinetic_energy": "H 55%, C 39%", "motion": "bends HCO₂ groups"}, {"frequency_cm-1": 1064, "symmetry": "B1 (∥ c)", "relative_intensity": 1, "raman_active": true, "kinetic_energy": "H 80%", "motion": "bends HC(NH₂)₂ groups"}, {"frequency_cm-1": 1079, "symmetry": "B1 (∥ c)", "relative_intensity": 0, "raman_active": true, "kinetic_energy": "H 59%, C 36%", "motion": "bends HCO₂ groups"}, {"frequency_cm-1": 1079, "symmetry": "B2 (∥ b)", "relative_intensity": 0, "raman_active": true, "kinetic_energy": "H 58%, C 36%", "motion": "bends HCO₂ groups"}, {"frequency_cm-1": 1084, "symmetry": "B3 (∥ a)", "relative_intensity": 0, "raman_active": true, "kinetic_energy": "H 58%, C 36%", "motion": "bends HCO₂ groups"}, {"frequency_cm-1": 1084, "symmetry": "B1 (∥ c)", "relative_intensity": 0, "raman_active": true, "kinetic_energy": "H 58%, C 36%", "motion": "bends HCO₂ groups"}, {"frequency_cm-1": 1139, "symmetry": "B2 (∥ b)", "relative_intensity": 6, "raman_active": true, "kinetic_energy": "N 50%, H 47%", "motion": "bends HC(NH₂)₂ groups"}, {"frequency_cm-1": 1141, "symmetry": "A", "relative_intensity": null, "raman_active": true, "kinetic_energy": "N 51%, H 47%", "motion": "bends HC(NH₂)₂ groups"}, {"frequency_cm-1": 1149, "symmetry": "B1 (∥ c)", "relative_intensity": 2, "raman_active": true, "kinetic_energy": "H 86%", "motion": "bends HC(NH₂)₂ groups"}, {"frequency_cm-1": 1152, "symmetry": "B3 (∥ a)", "relative_intensity": 0, "raman_active": true, "kinetic_energy": "H 86%", "motion": "bends HC(NH₂)₂ groups"}, {"frequency_cm-1": 1354, "symmetry": "B3 (∥ a)", "relative_intensity": 8, "raman_active": true, "kinetic_energy": "H 79%, N 16%", "motion": "bends HC(NH₂)₂ groups"}, {"frequency_cm-1": 1354, "symmetry": "B1 (∥ c)", "relative_intensity": 0, "raman_active": true, "kinetic_energy": "H 81%", "motion": "bends HC(NH₂)₂ groups"}, {"frequency_cm-1": 1359, "symmetry": "B1 (∥ c)", "relative_intensity": 6, "raman_active": true, "kinetic_energy": "H 86%", "motion": "bends HCO₂ groups"}, {"frequency_cm-1": 1361, "symmetry": "B2 (∥ b)", "relative_intensity": 9, "raman_active": true, "kinetic_energy": "H 88%", "motion": "bends HCO₂ groups"}, {"frequency_cm-1": 1381, "symmetry": "B3 (∥ a)", "relative_intensity": 0, "raman_active": true, "kinetic_energy": "H 76%, O 18%", "motion": "bends HCO₂ groups"}, {"frequency_cm-1": 1382, "symmetry": "A", "relative_intensity": null, "raman_active": true, "kinetic_energy": "H 66%, O 23%", "motion": "bends HCO₂ groups"}, {"frequency_cm-1": 1387, "symmetry": "B1 (∥ c)", "relative_intensity": 18, "raman_active": true, "kinetic_energy": "H 64%, O 25%", "motion": "bends HCO₂ groups"}, {"frequency_cm-1": 1389, "symmetry": "B2 (∥ b)", "relative_intensity": 6, "raman_active": true, "kinetic_energy": "O 44%, C 30%, H 26%", "motion": "stretches C–O symmetrically"}, {"frequency_cm-1": 1390, "symmetry": "A", "relative_intensity": null, "raman_active": true, "kinetic_energy": "O 52%, C 37%", "motion": "stretches C–O symmetrically"}, {"frequency_cm-1": 1391, "symmetry": "B2 (∥ b)", "relative_intensity": 4, "raman_active": true, "kinetic_energy": "H 56%, O 26%, C 17%", "motion": "bends HCO₂ groups"}, {"frequency_cm-1": 1393, "symmetry": "B3 (∥ a)", "relative_intensity": 2, "raman_active": true, "kinetic_energy": "O 48%, C 32%, H 21%", "motion": "stretches C–O symmetrically"}, {"frequency_cm-1": 1396, "symmetry": "B1 (∥ c)", "relative_intensity": 0, "raman_active": true, "kinetic_energy": "H 38%, O 38%, C 24%", "motion": "stretches C–O symmetrically"}, {"frequency_cm-1": 1397, "symmetry": "A", "relative_intensity": null, "raman_active": true, "kinetic_energy": "O 49%, C 34%, H 16%", "motion": "stretches C–O symmetrically"}, {"frequency_cm-1": 1401, "symmetry": "B3 (∥ a)", "relative_intensity": 9, "raman_active": true, "kinetic_energy": "H 80%, O 15%", "motion": "bends HCO₂ groups"}, {"frequency_cm-1": 1402, "symmetry": "B1 (∥ c)", "relative_intensity": 0, "raman_active": true, "kinetic_energy": "H 76%, O 18%", "motion": "bends HCO₂ groups"}, {"frequency_cm-1": 1403, "symmetry": "B2 (∥ b)", "relative_intensity": 15, "raman_active": true, "kinetic_energy": "O 46%, C 33%, H 19%", "motion": "stretches C–O symmetrically"}, {"frequency_cm-1": 1414, "symmetry": "A", "relative_intensity": null, "raman_active": true, "kinetic_energy": "C 38%, H 31%, O 16%"}, {"frequency_cm-1": 1416, "symmetry": "B2 (∥ b)", "relative_intensity": 1, "raman_active": true, "kinetic_energy": "H 38%, C 37%, N 19%"}, {"frequency_cm-1": 1422, "symmetry": "B3 (∥ a)", "relative_intensity": 14, "raman_active": true, "kinetic_energy": "O 58%, C 37%", "motion": "stretches C–O symmetrically"}, {"frequency_cm-1": 1430, "symmetry": "A", "relative_intensity": null, "raman_active": true, "kinetic_energy": "O 47%, C 38%", "motion": "stretches C–O symmetrically"}, {"frequency_cm-1": 1534, "symmetry": "B1 (∥ c)", "relative_intensity": 4, "raman_active": true, "kinetic_energy": "H 76%, C 19%", "motion": "bends HC(NH₂)₂ groups"}, {"frequency_cm-1": 1550, "symmetry": "B3 (∥ a)", "relative_intensity": 25, "raman_active": true, "kinetic_energy": "H 74%, C 21%", "motion": "bends HC(NH₂)₂ groups"}, {"frequency_cm-1": 1597, "symmetry": "B3 (∥ a)", "relative_intensity": 4, "raman_active": true, "kinetic_energy": "C 67%, O 22%", "motion": "stretches C–O antisymmetrically"}, {"frequency_cm-1": 1599, "symmetry": "B1 (∥ c)", "relative_intensity": 7, "raman_active": true, "kinetic_energy": "C 68%, O 24%", "motion": "stretches C–O antisymmetrically"}, {"frequency_cm-1": 1602, "symmetry": "B2 (∥ b)", "relative_intensity": 83, "raman_active": true, "kinetic_energy": "H 51%, C 27%"}, {"frequency_cm-1": 1604, "symmetry": "A", "relative_intensity": null, "raman_active": true, "kinetic_energy": "C 64%, O 21%", "motion": "stretches C–O antisymmetrically"}, {"frequency_cm-1": 1613, "symmetry": "B1 (∥ c)", "relative_intensity": 0, "raman_active": true, "kinetic_energy": "C 62%, O 21%, H 16%", "motion": "stretches C–O antisymmetrically"}, {"frequency_cm-1": 1626, "symmetry": "B1 (∥ c)", "relative_intensity": 95, "raman_active": true, "kinetic_energy": "C 68%, O 23%", "motion": "stretches C–O antisymmetrically"}, {"frequency_cm-1": 1627, "symmetry": "B3 (∥ a)", "relative_intensity": 78, "raman_active": true, "kinetic_energy": "C 61%, O 22%, H 16%", "motion": "stretches C–O antisymmetrically"}, {"frequency_cm-1": 1632, "symmetry": "B2 (∥ b)", "relative_intensity": 61, "raman_active": true, "kinetic_energy": "C 45%, H 32%, O 16%", "motion": "stretches C–O antisymmetrically"}, {"frequency_cm-1": 1638, "symmetry": "A", "relative_intensity": null, "raman_active": true, "kinetic_energy": "H 77%, N 16%", "motion": "bends HC(NH₂)₂ groups"}, {"frequency_cm-1": 1711, "symmetry": "B2 (∥ b)", "relative_intensity": 3, "raman_active": true, "kinetic_energy": "C 68%, O 30%", "motion": "stretches C–O antisymmetrically"}, {"frequency_cm-1": 1719, "symmetry": "B1 (∥ c)", "relative_intensity": 15, "raman_active": true, "kinetic_energy": "C 57%, N 27%, H 15%", "motion": "stretches C–N antisymmetrically"}, {"frequency_cm-1": 1739, "symmetry": "B3 (∥ a)", "relative_intensity": 27, "raman_active": true, "kinetic_energy": "C 55%, N 28%, H 17%", "motion": "stretches C–N antisymmetrically"}, {"frequency_cm-1": 2951, "symmetry": "A", "relative_intensity": null, "raman_active": true, "kinetic_energy": "H 93%", "motion": "stretches C–H"}, {"frequency_cm-1": 2952, "symmetry": "B3 (∥ a)", "relative_intensity": 0, "raman_active": true, "kinetic_energy": "H 93%", "motion": "stretches C–H"}, {"frequency_cm-1": 2952, "symmetry": "B1 (∥ c)", "relative_intensity": 4, "raman_active": true, "kinetic_energy": "H 92%", "motion": "stretches C–H"}, {"frequency_cm-1": 2956, "symmetry": "B2 (∥ b)", "relative_intensity": 11, "raman_active": true, "kinetic_energy": "H 92%", "motion": "stretches C–H"}, {"frequency_cm-1": 2968, "symmetry": "A", "relative_intensity": null, "raman_active": true, "kinetic_energy": "H 92%", "motion": "stretches C–H"}, {"frequency_cm-1": 2968, "symmetry": "B3 (∥ a)", "relative_intensity": 9, "raman_active": true, "kinetic_energy": "H 92%", "motion": "stretches C–H"}, {"frequency_cm-1": 2999, "symmetry": "B2 (∥ b)", "relative_intensity": 6, "raman_active": true, "kinetic_energy": "H 92%", "motion": "stretches C–H"}, {"frequency_cm-1": 3000, "symmetry": "A", "relative_intensity": null, "raman_active": true, "kinetic_energy": "H 92%", "motion": "stretches C–H"}, {"frequency_cm-1": 3136, "symmetry": "A", "relative_intensity": null, "raman_active": true, "kinetic_energy": "H 91%", "motion": "stretches C–H"}, {"frequency_cm-1": 3136, "symmetry": "B2 (∥ b)", "relative_intensity": 3, "raman_active": true, "kinetic_energy": "H 91%", "motion": "stretches C–H"}, {"frequency_cm-1": 3319, "symmetry": "B1 (∥ c)", "relative_intensity": 18, "raman_active": true, "kinetic_energy": "H 96%", "motion": "stretches N–H symmetrically"}, {"frequency_cm-1": 3321, "symmetry": "B3 (∥ a)", "relative_intensity": 33, "raman_active": true, "kinetic_energy": "H 96%", "motion": "stretches N–H symmetrically"}, {"frequency_cm-1": 3366, "symmetry": "A", "relative_intensity": null, "raman_active": true, "kinetic_energy": "H 96%", "motion": "stretches N–H symmetrically"}, {"frequency_cm-1": 3367, "symmetry": "B2 (∥ b)", "relative_intensity": 8, "raman_active": true, "kinetic_energy": "H 96%", "motion": "stretches N–H symmetrically"}, {"frequency_cm-1": 3451, "symmetry": "B3 (∥ a)", "relative_intensity": 12, "raman_active": true, "kinetic_energy": "H 90%", "motion": "stretches N–H antisymmetrically"}, {"frequency_cm-1": 3452, "symmetry": "B1 (∥ c)", "relative_intensity": 20, "raman_active": true, "kinetic_energy": "H 90%", "motion": "stretches N–H antisymmetrically"}, {"frequency_cm-1": 3455, "symmetry": "A", "relative_intensity": null, "raman_active": true, "kinetic_energy": "H 90%", "motion": "stretches N–H antisymmetrically"}, {"frequency_cm-1": 3459, "symmetry": "B2 (∥ b)", "relative_intensity": 100, "raman_active": true, "kinetic_energy": "H 90%", "motion": "stretches N–H antisymmetrically"}]}, "ground_state": {"method": "r²SCAN+rVV10", "program": "our DFT code", "energy_above_hull_meV_per_atom": 123, "magnetic_order_without_4f_moments": "none"}, "notes_on_the_results": {"notes": ["The second strongest line, at 1626 cm⁻¹, is 95% as strong as the strongest, so a small error could make them change places.", "The Born charges, as means over directions and each element's atoms, are −0.97 for N, 0.25 for H, 4.22 for Er, 1.49 for C and −1.50 for O. A line's dipole needn't follow from the mean Born charges, since their principal values run from −1.59 to −0.55 for N, from −0.28 to 0.92 for H, from 0.21 to 3.53 for C and from −3.16 to −0.60 for O.", "The lowest vibration at Γ, at 43 cm⁻¹, is too near zero to tell whether the crystal would distort."]}, "run_times": {"this_property": ["Our DFT code, r²SCAN+rVV10 finite-difference Γ-point phonons with their ground state (50 atoms, 24 k-points): 74 min on 16 vCPUs (Intel Xeon).", "Our DFT code, r²SCAN DFPT permittivity and Born charges with their ground state (50 atoms, 24 k-points): 3.1 min on 16 vCPUs (Intel Xeon).", "Together these used 21 vCPU-hours."]}}